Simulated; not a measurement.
{"material": "Bi2Ir2O7", "space_group": "Fd-3m (227)", "method": "Plane-wave PAW DFT in our DFT code, on a perfect, fully ordered crystal, which may really be disordered, or stable only at another pressure or temperature. The main method, r²SCAN, relaxed it at 0 K within its space group, and searched its primitive cell for a lower electronic or magnetic state. Its Fermi surface is in r²SCAN, PBEsol, LAK (the meta-GGA of Lebeda, Aschebrock and Kümmel), HSE06 and r²SCAN with spin–orbit coupling, all from that structure and any moments, with no further search. Spin–orbit coupling is left out unless it's named. The interpolated bands were cut into sheets at a row of energies, for a thermal mean at 295 K, and Chambers's formula was summed over the electrons' semiclassical orbits on them, without magnetic breakdown. Except in any section on phonons, the scattering isn't calculated. Every state is assumed to have either the same mean free path λ or the same relaxation time, whose size then cancels from the weak-field Hall coefficient. In r²SCAN, PBEsol and LAK the sheets are the program's coarser ones, since the run with the usual ones failed. The Hall tensors for assumed scattering in r²SCAN, PBEsol and LAK, at 295 K, and any bands' parts of them, come instead from further runs, in which our own code summed the weak-field limit of Chambers's formula over the sheets' triangles, with no orbits. Those sheets were cut at the usual accuracy.", "definitions": "The Hall tensor R is that of E = (R B) × J, and is negative for electrons. Its mean is a third of its trace. The Hall density is 1/|eR|, from that mean, and counts the carriers only for a single round pocket. ρλ is the resistivity times an equal path, and its mean is that of the mean conductivity. The Hall mobility is the size of the mean R over the mean resistivity, so in an anisotropic metal it mixes directions. It's left out where the anisotropy is extreme, or puts it above the mobility for every choice of axes. The ballistic conductance is per area of the named plane. x lies along a, y in the plane of a and b, and z at right angles to both.", "tests": "Our tests, as shares of a Hall tensor's largest component (or of 0.5e-10 m³/C, if that is more), for assumed scattering: in the main method, finer meshes and sheets moved about 4,000 metals' tensors at 0 K by a median 0.3%, about one in 100 by over 10%, and the worst by 56%. Our own sum over the triangles stands in for the orbits where the usual sheets failed, where ρλ differs over tenfold between directions, or where the tensors at 0 and 295 K lie very far apart. In PBEsol, VASP with BoltzTraP2 repeated 131 cells of up to 8 atoms within a median 2.5% for equal paths and 5% for equal times, though a tenth were over about 20% off, and the worst 73%. The finer settings moved the mean transverse magnetoresistance at 100 T nm by a median 0.3% of itself and up to 20%, where it's over 0.001%. HSE06's k-mesh is twice as coarse as the others', and neither it nor the phonons' meshes were tested.", "lab_check": "Our Hall coefficients missed their lab check, which was fixed beforehand for equal paths. In 15 nonmagnetic compounds at room temperature, two of them silicides and none an aluminide, the main method's differed from the measured ones by a median 59%, with one sign wrong, and 5 of 14 elements' signs were wrong too. For equal times the compounds' differed by 57%, with no sign wrong. With the phonons' own scattering they differed by 39%, with no sign wrong, in the 14 that gave a value. Most of the measurements are of films or were read off figures, and three doubtful ones were left out. Other studies of three of our worst misses, which we looked for only afterwards, differ from those used by up to tenfold and lie nearer to ours, so these figures may overstate our errors up to twofold.", "doubts": ["Some of these results are doubtful; see the notes after them."], "with_the_phonons'_scattering": "Its phonons weren't calculated, so its stability is unchecked too.", "Hall_coefficient_at_295_K_for_assumed_scattering_1e-10_m3_C": {"r²SCAN": {"equal_mean_free_paths": 4.18, "equal_relaxation_times": 3.09}, "PBEsol": {"equal_mean_free_paths": 4.28, "equal_relaxation_times": 3.09}, "LAK": {"equal_mean_free_paths": 4.25, "equal_relaxation_times": 3.21}, "HSE06": {"equal_mean_free_paths": 4.07, "equal_relaxation_times": 3.11}, "r²SCAN with spin–orbit coupling": {"equal_mean_free_paths": -2.89, "equal_relaxation_times": 6.42}}, "its_mean_for_equal_paths": {"sign": "The methods disagree on its sign.", "range_across_methods_1e-10_m3_C": 7.17, "as_percent_of_their_mean_size": 180.0, "equal_times_give_the_opposite_sign_in": ["r²SCAN with spin–orbit coupling"]}, "from_that_mean": {"r²SCAN": {"sign": "as of holes", "Hall_density_1e22_per_cm3": 1.49, "Hall_density_per_atom": 0.187, "Hall_mobility_for_each_nm_of_path_cm2_V_s": 1.85}, "PBEsol": {"sign": "as of holes", "Hall_density_1e22_per_cm3": 1.46, "Hall_density_per_atom": 0.183, "Hall_mobility_for_each_nm_of_path_cm2_V_s": 1.89}, "LAK": {"sign": "as of holes", "Hall_density_1e22_per_cm3": 1.47, "Hall_density_per_atom": 0.184, "Hall_mobility_for_each_nm_of_path_cm2_V_s": 1.87}, "HSE06": {"sign": "as of holes", "Hall_density_1e22_per_cm3": 1.53, "Hall_density_per_atom": 0.192, "Hall_mobility_for_each_nm_of_path_cm2_V_s": 1.77}}, "by_band_in_r²SCAN_for_equal_paths": {"about": "The bands near the Fermi level, upwards in energy, but for those with next to no part. Two that a screw axis sticks together on a face of the zone count as one.", "bands": [{"percent_of_the_conductivity": 0.1, "part_of_the_mean_Hall_coefficient_1e-10_m3_C": 0.031}, {"percent_of_the_conductivity": 36.3, "part_of_the_mean_Hall_coefficient_1e-10_m3_C": 2.8}, {"percent_of_the_conductivity": 58.4, "part_of_the_mean_Hall_coefficient_1e-10_m3_C": 4.03}, {"percent_of_the_conductivity": 5.2, "part_of_the_mean_Hall_coefficient_1e-10_m3_C": -2.68}]}, "magnetoresistance": {"about": "The rise of the resistivity in a field, in % and to no finer than 0.001, for equal paths. It depends only on the field times the path. A mean is over fields and currents along x, y and z. These values have no lab check.", "transverse_mean": {"r²SCAN": {"100 T nm": 1.5, "1000 T nm": 20.0}, "PBEsol": {"100 T nm": 1.5, "1000 T nm": 20.0}, "LAK": {"100 T nm": 1.5, "1000 T nm": 19.0}, "HSE06": {"100 T nm": 1.4, "1000 T nm": 16.0}, "r²SCAN with spin–orbit coupling": {"100 T nm": 2.1, "1000 T nm": 41.0}}, "longitudinal_mean": {"r²SCAN": {"100 T nm": 0.38, "1000 T nm": 8.4}, "PBEsol": {"100 T nm": 0.42, "1000 T nm": 9.3}, "LAK": {"100 T nm": 0.35, "1000 T nm": 7.8}, "HSE06": {"100 T nm": 0.28, "1000 T nm": 6.1}, "r²SCAN with spin–orbit coupling": {"100 T nm": 0.44, "1000 T nm": 7.5}}}, "Fermi_surface": {"r²SCAN": {"rho_lambda_1e-16_ohm_m2": 22.6, "mean_speed_1e5_m_s": 3.37, "ballistic_conductance_1e15_S_m2": {"(001)": 0.33, "(110)": 0.333, "(111)": 0.314}}, "PBEsol": {"rho_lambda_1e-16_ohm_m2": 22.6, "mean_speed_1e5_m_s": 3.24, "ballistic_conductance_1e15_S_m2": {"(001)": 0.329, "(110)": 0.334, "(111)": 0.314}}, "LAK": {"rho_lambda_1e-16_ohm_m2": 22.7, "mean_speed_1e5_m_s": 3.39, "ballistic_conductance_1e15_S_m2": {"(001)": 0.33, "(110)": 0.332, "(111)": 0.314}}, "HSE06": {"rho_lambda_1e-16_ohm_m2": 23.0, "mean_speed_1e5_m_s": 4.37, "ballistic_conductance_1e15_S_m2": {"(001)": 0.327, "(110)": 0.328, "(111)": 0.313}}, "r²SCAN with spin–orbit coupling": {"rho_lambda_1e-16_ohm_m2": 32.8, "mean_speed_1e5_m_s": 2.48, "ballistic_conductance_1e15_S_m2": {"(001)": 0.215, "(110)": 0.229, "(111)": 0.236}}}, "at_0_K": {"Hall_coefficient_1e-10_m3_C": {"r²SCAN": {"equal_mean_free_paths": 8.28, "equal_relaxation_times": 5.13}}, "largest_change_of_a_component_with_finer_meshes_and_sheets_in_r²SCAN": {"equal_mean_free_paths": {"1e-10_m3_C": 0.009, "percent_of_the_largest_component": 0.1}, "equal_relaxation_times": {"1e-10_m3_C": 0.009, "percent_of_the_largest_component": 0.2}}}, "copper_calculated_likewise": {"Hall_coefficient_at_295_K_1e-10_m3_C": {"with_the_phonons'_scattering": {"r²SCAN": -0.399, "PBEsol": -0.389, "RPBE": -0.477}, "equal_mean_free_paths": {"r²SCAN": -0.357, "PBEsol": -0.358, "LAK": -0.35, "HSE06": -0.375}, "equal_relaxation_times": {"r²SCAN": -0.452, "PBEsol": -0.453, "LAK": -0.444, "HSE06": -0.472}}, "transverse_magnetoresistance_at_100_T_nm_percent": {"r²SCAN": 0.027, "PBEsol": 0.027, "LAK": 0.027, "HSE06": 0.028}}, "structure_in_r²SCAN": {"conventional_cell": {"lengths_A": [10.3336, 10.3336, 10.3336], "angles_deg": [90.0, 90.0, 90.0]}, "primitive_vectors_A": [[0.0, 5.1668, 5.1668], [5.1668, 0.0, 5.1668], [5.1668, 5.1668, 0.0]], "fractional_sites": [["Bi", 0.625, 0.625, 0.625], ["Bi", 0.625, 0.625, 0.125], ["Bi", 0.625, 0.125, 0.625], ["Bi", 0.125, 0.625, 0.625], ["Ir", 0.125, 0.125, 0.125], ["Ir", 0.125, 0.125, 0.625], ["Ir", 0.125, 0.625, 0.125], ["Ir", 0.625, 0.125, 0.125], ["O", 0.75, 0.75, 0.75], ["O", 0.5, 0.5, 0.5], ["O", 0.4558, 0.0442, 0.0442], ["O", 0.0442, 0.4558, 0.4558], ["O", 0.0442, 0.4558, 0.0442], ["O", 0.4558, 0.0442, 0.4558], ["O", 0.0442, 0.0442, 0.4558], ["O", 0.4558, 0.4558, 0.0442], ["O", 0.7942, 0.2058, 0.7942], ["O", 0.2058, 0.7942, 0.2058], ["O", 0.2058, 0.7942, 0.7942], ["O", 0.7942, 0.2058, 0.2058], ["O", 0.2058, 0.2058, 0.7942], ["O", 0.7942, 0.7942, 0.2058]]}, "notes_on_the_results": {"doubts": ["In HSE06 the program warned of a possible lower state, with a gap or unpaired spins, though true metals can get that warning too. None was searched for."]}, "run_times": ["r²SCAN relaxation of the crystal, with a search for lower electronic states, in our DFT code (22 atoms): 222 s on 32 vCPUs (Intel Xeon).", "r²SCAN Fermi sheets at 295 K, with their orbits in a magnetic field, in our DFT code, in which at least one calculation stopped for want of memory: 100 s on 16 vCPUs (AMD EPYC).", "r²SCAN Fermi sheets at 295 K, with their orbits in a magnetic field, in our DFT code (22 atoms): 44 s on 16 vCPUs (AMD EPYC).", "r²SCAN Fermi sheets at 0 K, with their orbits in a magnetic field, in our DFT code, 2 runs (22 atoms): 45 to 47 s each on 16 vCPUs (AMD EPYC, Intel Xeon).", "PBEsol Fermi sheets at 295 K, with their orbits in a magnetic field, in our DFT code, in which at least one calculation stopped for want of memory: 98 s on 16 vCPUs (Intel Xeon).", "PBEsol Fermi sheets at 295 K, with their orbits in a magnetic field, in our DFT code (22 atoms): 46 s on 16 vCPUs (AMD EPYC).", "LAK Fermi sheets at 295 K, with their orbits in a magnetic field, in our DFT code, in which at least one calculation stopped for want of memory: 197 s on 16 vCPUs (Intel Xeon).", "LAK Fermi sheets at 295 K, with their orbits in a magnetic field, in our DFT code (22 atoms): 30 s on 16 vCPUs (AMD EPYC).", "HSE06 Fermi sheets at 295 K, with their orbits in a magnetic field, in our DFT code (22 atoms): 714 s on 16 vCPUs (Intel Xeon).", "r²SCAN with spin–orbit coupling Fermi sheets at 295 K, with their orbits in a magnetic field, in our DFT code (22 atoms): 440 s on 16 vCPUs (Intel Xeon).", "r²SCAN Fermi sheets at 295 K, for the sum over their triangles, in our DFT code (22 atoms): 511 s on 16 vCPUs (Intel Xeon).", "PBEsol Fermi sheets at 295 K, for the sum over their triangles, in our DFT code (22 atoms): 113 s on 16 vCPUs (AMD EPYC).", "LAK Fermi sheets at 295 K, for the sum over their triangles, in our DFT code (22 atoms): 254 s on 16 vCPUs (Intel Xeon)."]}